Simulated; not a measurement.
{"formula": "Ga2O3", "space_group": "R-3c", "property": "a dopant's or impurity's charge states, levels and formation energy", "of": {"defect": "interstitial Mg"}, "series": ["Guests between the atoms in Ga2O3 (R-3c)", "Mg between the atoms in different crystals"], "results": {"r²SCAN": {"method": {"name": "r²SCAN supercell at one k-point, searched from several starting structures in PBEsol, corrected for its size, and set against HSE06's band edges, with the energies of the states that are stable or nearly so from a larger supercell of 190 atoms", "program": "VASP 6.6.1 for the supercells and the alignment of the band edges, and our DFT code for the host's permittivities, gap in HSE06 and competing phases, with our own scripts for the search, the relaxations and the size correction", "known_error": "As it's run here, against 10 measured levels of interstitials (all in Si or Ge), this method was 0.08 eV off on average, or 7% of the gap (18% at worst), where guessing mid-gap is 27% off. Any that it didn't find in the gap (2) count as at its edge. That passed our mark. The tests of the method as it's run here weren't blind: the calculation, and our rules for which values count, were refined after results on those cases had been seen, though nothing was fitted to them. Formation energies were checked only for 8 interstitial 3d metals in Si, and were 0.43 eV (16%) from measured ones on average, and mostly too low.", "formation_energies": "They are VASP's, all lowered by 0.02 eV, which is our DFT code's difference from it on single points at a charge of +2, each with its own elements. That is because VASP's PAW files here are lighter."}, "values": {"host_band_gap_in_HSE06_eV": 4.64, "stable_charges": [2, 1, 0], "further_charges_may_be_stable": true, "transition_levels": [{"charges": "+2/+1", "rests_on": "a hydrogen-like model with r²SCAN's band mass", "above_valence_band_eV": 4.57, "below_conduction_band_eV": 0.07, "kind": "shallow donor"}, {"charges": "+1/0", "rests_on": "a hydrogen-like model with r²SCAN's band mass", "above_valence_band_eV": 4.62, "below_conduction_band_eV": 0.02, "kind": "shallow donor"}], "formation_energy_with_fermi_level_at_valence_band_top_eV": {"+2": -3.81, "+1": 0.75, "0": 5.37}, "formation_energy_with_fermi_level_in_mid_gap_eV": 0.82, "growth_for_these_energies": {"favours_the_defect": "most", "chemical_potentials_from_elements_at_0_K_eV": {"Mg": -3.07}, "in_equilibrium_with": ["solid GaO from our own calculations", "solid MgGa₂O₄ from OQMD"]}}, "bader_charges": {"method": "Bader's partition of r²SCAN's density in our DFT code, on VASP's structures and spins, in units of e. They are usually much smaller than formal charges.", "by_the_cell's_charge": {"+2": {"guest": 1.73, "nearest_neighbours": [{"element": "Ga", "count": 2, "mean_charge": 1.97, "in_the_perfect_crystal": 2.01}, {"element": "O", "count": 6, "mean_charge": -1.4, "in_the_perfect_crystal": -1.34}]}}}, "second_code": {"method": "Our DFT code repeated the stable states in r²SCAN as single points on VASP's structures and spins, with its own PAW files and its own energies of the elements. It then searched each for a lower electronic state, with the spin free and the atoms held. The structures, the band edges, any change in a larger supercell and any hydrogen-like estimate are taken from the first calculation, so those aren't checked.", "formation_energy_from_the_elements_in_mid_gap": {"VASP_eV": -2.22, "dft_eV": -2.24, "difference_as_percent": -0.9}, "search_by_charge": {"+2": "It found no state more than 0.05 eV lower."}}}, "HSE06": {"method": {"name": "HSE06 supercell at one k-point, with the atoms relaxed from where r²SCAN left them after a search in PBEsol, and corrected for its size, with r²SCAN's changes of energy in a larger supercell of 190 atoms", "program": "Our DFT code, after the semilocal runs in VASP 6.6.1, with our own scripts for the search, the relaxations and the size correction", "known_error": "As it's run here, against 9 measured levels of interstitials (all in Si or Ge), this method was 0.13 eV off on average, or 12% of the gap (28% at worst), where guessing mid-gap is 26% off. Any that it didn't find in the gap (2) count as at its edge. That missed our pass mark, since it lacked over a fifth of the levels. It gave no value for 1 more. The tests of the method as it's run here weren't blind: the calculation, and our rules for which values count, were refined after results on those cases had been seen, though nothing was fitted to them."}, "values": {"host_band_gap_eV": 4.64, "stable_charges": [2, 1, 0], "further_charges_may_be_stable": true, "transition_levels": [{"charges": "+2/+1", "rests_on": "a hydrogen-like model with r²SCAN's band mass", "above_valence_band_eV": 4.57, "below_conduction_band_eV": 0.07, "kind": "shallow donor"}, {"charges": "+1/0", "rests_on": "a hydrogen-like model with r²SCAN's band mass", "above_valence_band_eV": 4.62, "below_conduction_band_eV": 0.02, "kind": "shallow donor"}]}}, "DD-RSH-CAM": {"method": {"name": "DD-RSH-CAM supercell at one k-point, with the atoms relaxed from where r²SCAN left them after a search in PBEsol, and corrected for its size, with r²SCAN's changes of energy in a larger supercell of 190 atoms", "program": "Our DFT code, after the semilocal runs in VASP 6.6.1, with our own scripts for the search, the relaxations and the size correction", "known_error": "As it's run here, against 9 measured levels of interstitials (all in Si or Ge), this method was 0.23 eV off on average, or 20% of the gap (54% at worst), and mostly too high, where guessing mid-gap is 26% off. Any that it didn't find in the gap (2) count as at its edge. That missed our pass mark, since it lacked over a fifth of the levels. It gave no value for 1 more. The tests of the method as it's run here weren't blind: the calculation, and our rules for which values count, were refined after results on those cases had been seen, though nothing was fitted to them."}, "values": {"host_band_gap_eV": 5.89, "stable_charges": [2, 1, 0], "further_charges_may_be_stable": true, "transition_levels": [{"charges": "+2/+1", "rests_on": "a hydrogen-like model with r²SCAN's band mass", "above_valence_band_eV": 5.82, "below_conduction_band_eV": 0.07, "kind": "shallow donor"}, {"charges": "+1/0", "rests_on": "a hydrogen-like model with r²SCAN's band mass", "above_valence_band_eV": 5.87, "below_conduction_band_eV": 0.02, "kind": "shallow donor"}]}}}, "agreement": "The functionals r²SCAN, HSE06 and DD-RSH-CAM agree that this defect can turn positive (a donor level), and that it is stable at a charge of +2, +1 and 0. A level counts here however deep it is, and needn't dope the crystal. Further charges may be stable in each. Of the levels that can be compared, (+2/+1) differs most: r²SCAN, HSE06 and DD-RSH-CAM make it shallow by the same hydrogen-like model, and differ by 1% of the gap. These results aren't independent: the hybrids start from r²SCAN's structures and spins, or from each other's, and try no other charge, and r²SCAN takes HSE06's band edges.", "formation_energy_from_the_elements_in_mid_gap": {"about": "The guest comes from its element at 0 K, and any atom that it replaces returns to its own, so no compound limits their chemical potentials. The Fermi level is in the middle of HSE06's gap, and each method has its own lowest charge there. The elements have r²SCAN's structures and magnetic orders in each method, but for weak moments and moves worth under 0.05 eV, and any change that r²SCAN found in a larger supercell is added in each. Unless it's noted otherwise, the r²SCAN and rev-vdW-DF2 values are VASP's, shifted by our DFT code's difference from it on single points in r²SCAN. The HSE06 value comes from the same code and supercells as its levels, with no dispersion forces. The rev-vdW-DF2 value comes from single points in VASP on r²SCAN's structures and spins, at each charge within 0.5 eV of the lowest in r²SCAN. HSE06's and rev-vdW-DF2's formation energies haven't been checked against measurements.", "r²SCAN": {"program": "VASP, shifted towards our DFT code", "charge": 2, "energy_eV": -2.24}, "HSE06": {"program": "our DFT code", "charge": 2, "energy_eV": -2.08, "by_charge_with_fermi_level_at_valence_band_top_eV": {"+2": -6.72}}, "rev-vdW-DF2": {"program": "VASP, shifted towards our DFT code", "charge": 2, "energy_eV": -2.05}, "agreement": {"on_the_sign": "they agree", "spread_eV": 0.19, "spread_as_percent_of_the_mean_size": 9}}, "explaining_quantities": {"about": "These are for the first supercell, and the charges that came out stable, except those whose energy is only an estimate. Each functional relaxes from the last one's structure, and stops once it's predicted to gain under 8 meV more (16 in r²SCAN, after its first step), so distances may be a few hundredths of an Å off its own minimum, or still the last one's. One k-point can split bonds that should be equal, by as much as 6% for a soft centre in a narrow gap, and so a splitting of that size doesn't show a real distortion. A guest's move off its site may be false too. Orbitals are Kohn–Sham ones at the supercell's one k-point, which misses the band edges, and count from that functional's own valence-band top with no correction for the cell's charge, so they aren't transition levels. The nearest atoms needn't all be bonded.", "host_band_edges_on_r²SCAN's_structure_with_the_mean_potentials_aligned": {"r²SCAN": {"valence_band_top_eV": 0.0, "conduction_band_bottom_eV": 3.54}, "HSE06": {"valence_band_top_eV": -0.8, "conduction_band_bottom_eV": 3.83}}, "host_static_permittivity_in_r²SCAN_principal_values": [12.3, 12.3, 18.1], "r²SCAN": {"moments_and_shares": "within VASP's atomic spheres", "by_charge": {"+2": {"nearest_atoms_Å": {"O": [2.0, 2.0, 2.0, 2.0, 2.0, 2.0], "Ga": [2.36, 2.36]}, "largest_move_of_a_host_atom_Å": 0.42, "the_cell's_moment_μB": 0, "highest_filled_orbital": {"eV": -0.15, "percent_on_the_guest": 0}, "lowest_empty_orbital": {"eV": 4.59, "percent_on_the_guest": 0}}}}, "HSE06": {"moments_and_shares": "Hirshfeld's and Voronoi's, in our DFT code", "by_charge": {"+2": {"nearest_atoms_Å": {"O": [2.0, 2.0, 2.01, 2.0, 2.01, 2.01], "Ga": [2.36, 2.36]}, "largest_move_of_a_host_atom_Å": 0.41, "the_cell's_moment_μB": 0, "highest_filled_orbital": {"eV": -0.16, "percent_on_the_guest": 0}, "lowest_empty_orbital": {"eV": 5.71, "percent_on_the_guest": 0}}}}, "DD-RSH-CAM": {"moments_and_shares": "Hirshfeld's and Voronoi's, in our DFT code", "by_charge": {"+2": {"nearest_atoms_Å": {"O": [2.0, 2.0, 2.0, 2.0, 2.0, 2.0], "Ga": [2.36, 2.36]}, "largest_move_of_a_host_atom_Å": 0.41, "the_cell's_moment_μB": 0, "highest_filled_orbital": {"eV": -0.16, "percent_on_the_guest": 0}, "lowest_empty_orbital": {"eV": 7.05, "percent_on_the_guest": 0}}}}}, "structure": {"host": {"relaxed_in": "r²SCAN", "relaxed_by": "our DFT code", "cell": {"a": 4.986, "c": 13.444}, "sites": [["Ga", "12c", 0, 0, 0.1446], ["O", "18e", 0.3036, 0, 0.25]], "starting_structure": "a measured one from the Crystallography Open Database"}, "defect_in_r²SCAN": {"supercell_vectors_Å": [[-4.986, -8.635, 0.0], [-9.971, 0.0, 0.0], [-4.986, -2.878, -8.962]], "the_16_nearest_atoms_from_the_guest_by_charge_Å": {"+2": [["O", -0.75, 1.45, -1.15], ["O", 0.75, -1.45, 1.15], ["O", -0.89, -1.38, -1.15], ["O", 0.88, 1.38, 1.15], ["O", 1.64, -0.08, -1.15], ["O", -1.64, 0.08, 1.15], ["Ga", 0.0, 0.0, 2.36], ["Ga", 0.0, 0.0, -2.36], ["Ga", 2.53, -1.48, 0.32], ["Ga", -2.53, 1.48, -0.32], ["Ga", 2.54, 1.45, -0.32], ["Ga", 0.02, 2.93, 0.33], ["Ga", -2.55, -1.45, 0.32], ["Ga", -0.02, -2.93, -0.32], ["O", 1.49, 2.85, -1.09], ["O", 3.21, 0.14, 1.1]]}}}, "notes": {"on all the methods": ["Charges from +2 to 0 were calculated, in a supercell of 80 atoms whose images lie 10.0 Å apart. There, at one mean-value k-point, away from Γ, VASP relaxed twelve defect structures with PBEsol, and then, with r²SCAN, the best at each charge that the defect held. A relaxation stops, often at its first step in the second functional, once it is predicted to gain under 4 meV more in the first or 8 meV in the second (16 after its first step), and that gain is counted. One that runs out of steps may have up to 50 meV left. The size correction (after Kumagai and Oba) uses a static permittivity of 12.3 to 18.1 by axis. Of the structures in PBEsol, 4 began from random places, at a charge of +2. Where PBEsol left other forms near the best there, the lowest few were relaxed in r²SCAN too. That stage found no clearly lower state that is counted.", "At a charge of +2, it has 6 O at 2.00 Å and 2 Ga at 2.36 Å.", "No run was made at a negative charge, since the search stops where PBEsol shows no level of the defect's own for more electrons, so such a state isn't ruled out.", "Only its likeliest places and some random ones were calculated, so a lower one may have been missed.", "A guest that takes a host atom's site, and leaves that atom between the others, can count as this defect too, but the search often misses such forms. The values aren't compared with those of the two as separate defects, which may cost less.", "Only the nearest neighbours are listed, so longer bonds may be left out.", "Every value leaves out spin–orbit coupling, which in r²SCAN hardly changes the host's gap.", "The host was relaxed with its symmetry kept. On a coarser k-mesh that both codes took, VASP's gap with the supercell's PAW files differs from our DFT code's in HSE06 by −0.019 eV (−0.4%), and in DD-RSH-CAM by −0.041 eV (−0.7%). The conduction-band bottom is set by our DFT code's gap, so depths below it from VASP's cells would change by as much against VASP's own.", "DD-RSH-CAM's share of exact exchange comes from the electronic permittivity in r²SCAN, and wasn't made self-consistent. Fitted to the screening in the random-phase approximation on r²SCAN's bands, its inverse range is 1.53 Å⁻¹.", "The search can still miss a lower structure. In 91 settled defects of a random sample, twelve further random starting structures at each charge that they held lowered the least energy at some Fermi level by over 0.1 eV in 11, in r²SCAN's first supercell. The median of those falls was 0.4 eV (17% of the gap), and the largest 1.9 eV. Counting unstable charges too, 27 of 424 states fell by over 0.1 eV. This record's values include no such further random structures.", "To scale any error here, 0.1 eV is 2.2% of this crystal's gap in HSE06. The tests and other runs of ours that the methods' notes cite mostly used earlier builds of the programs."], "on r²SCAN": ["Aligned by the mean electrostatic potential, HSE06's valence-band top lies 0.80 eV below r²SCAN's, and its conduction-band bottom 0.29 eV above r²SCAN's, whose gap is 3.54 eV with the supercell's settings. Unless it is said below, a deep level stays put while those edges move, so its depth changes by that edge's shift.", "With r²SCAN, VASP also relaxed the states that are stable or nearly so in a larger supercell, of 190 atoms whose images lie 13.3 Å apart, and corrected them likewise. That changed their energies by +0.09 eV at +2. The results include those changes, while the structures are the first cell's. Any other charge takes the change of the nearest one that was repeated. Counting from the valence-band top, the first cell alone gave (+2/+1) shallow, about 0.071 eV from the conduction-band bottom by a hydrogen-like model; (+1/0) shallow, about 0.018 eV from the conduction-band bottom by a hydrogen-like model.", "The level (+2/+1) is shallow: no deeper state of its electron was found by a search that began in PBEsol, and a hydrogen-like model with a calculated band mass of 0.26 free-electron masses binds it by roughly 0.071 eV. The level (+1/0) is shallow: no deeper state of its electron was found by a search that began in PBEsol, and a hydrogen-like model with a calculated band mass of 0.26 free-electron masses binds it by roughly 0.018 eV.", "From its element at 0 K, whatever else that would form, it costs 3.07 eV less.", "O₂ is taken as no richer than at 1000 K and 1 bar, and all else is at 0 K. With the Fermi level less than 1.91 eV above the valence-band top its energy is below zero, so it would form until it had pushed the Fermi level back.", "HSE06 often makes so wide a gap too narrow, by a few tenths of an eV or, in the widest, by over 2 eV, so levels may lie further from one edge or both than is given, and one just inside the true gap may be missed. The edges' error also passes into the formation energies of charged states, and of those with a shallow or localised carrier.", "The chemical potentials rest on energies at 0 K in r²SCAN, by our DFT code, of the elements, the host and any competing phases, each relaxed within its symmetry and searched for lower magnetic states in small cells. Those phases were picked from lists of known and predicted crystals by earlier calculations and learned potentials' estimates, so one may have been missed. Unmeasured cells that seem to be only the host with a little of the guest weren't counted.", "The potentials depend on a compound of which our lists have no measured structure. If it isn't really so stable, the defect would usually cost less.", "By these energies, which may misrank them, this crystal lies at least 17 meV per atom above another form of its formula. Competing phases that are at least four fifths that formula were raised by as much for that part of their atoms, or that difference would count many times over."], "on HSE06": ["Our DFT code then relaxed the perfect cell and two of the defect's structures in HSE06, on the same lattice. The perfect cell's atoms hardly moved. The valence-band top and the gap of 4.64 eV are HSE06's by our DFT code for the crystal's own cell, whose atoms were relaxed likewise, but on a k-mesh and with its symmetry kept. That hardly changed the gap.", "At each structure's end our DFT code searched for a lower electronic state, with the net spin free. The atoms were held in that search, so it can miss a state that is lower only once they have moved. For the states that count it found none more than 0.03 eV lower.", "With r²SCAN, VASP also relaxed the states that are stable or nearly so in a larger supercell, of 190 atoms whose images lie 13.3 Å apart, and corrected them likewise. That changed their energies by +0.09 eV at +2. HSE06 wasn't run in that cell, and its energies at those charges are given the same changes. Any other charge takes the change of the nearest one that was repeated.", "As the Fermi level rises through the gap, the defect's charge goes from +2 to +1, then 0. (+2/+1) is shallow: no deeper state of its electron was found, and a hydrogen-like model with a calculated band mass of 0.26 free-electron masses binds it by roughly 0.071 eV. (+1/0) is shallow: no deeper state of its electron was found, and a hydrogen-like model with a calculated band mass of 0.26 free-electron masses binds it by roughly 0.018 eV. No negative state was found to be stable in the gap.", "Counting from the valence-band top, the study from r²SCAN's energies, in the same gap, has (+2/+1) shallow, about 0.071 eV from the conduction-band bottom by a hydrogen-like model; (+1/0) shallow, about 0.018 eV from the conduction-band bottom by a hydrogen-like model.", "In HSE06 some of the charge is in a band at a charge of +1, so that state is left out.", "The defect's own relaxation in HSE06 gained 0.02 eV at +2.", "These further numbers aren't settled. A state at a charge of +1 isn't counted, since some of the charge is in a band. If it is counted, then by HSE06's own states, at +2 and +1, (+2/+1) lies 0.59 eV inside the conduction band. The energy of so spread an electron depends on the cell. At its one k-point, the perfect crystal's lowest empty level lies 1.18 eV above the conduction-band bottom, and the electron gains up to 0.17 eV by exchange with itself.", "A shallow level's depth isn't the hybrid's own, since the model takes the mass and permittivity that the study in r²SCAN used. HSE06 often makes so wide a gap too narrow, by a few tenths of an eV or, in the widest, by over 2 eV, so levels may lie further from one edge or both than is given, and one just inside the true gap may be missed."], "on DD-RSH-CAM": ["Our DFT code then relaxed the perfect cell and two of the defect's structures in DD-RSH-CAM, on the same lattice. The perfect cell's atoms moved by up to 0.01 Å, which gained 0.00 eV, and the defect's structures were given the same moves beforehand. The valence-band top and the gap of 5.89 eV are DD-RSH-CAM's by our DFT code for the crystal's own cell, whose atoms were relaxed likewise, but on a k-mesh and with its symmetry kept. That hardly changed the gap. DD-RSH-CAM's share of exact exchange falls from 100% at short range to 25% at long range, which is the inverse of the crystal's electronic permittivity, and is half way between at 0.3 Å.", "At each structure's end our DFT code searched for a lower electronic state, with the net spin free. The atoms were held in that search, so it can miss a state that is lower only once they have moved. For the states that count it found none more than 0.03 eV lower.", "With r²SCAN, VASP also relaxed the states that are stable or nearly so in a larger supercell, of 190 atoms whose images lie 13.3 Å apart, and corrected them likewise. That changed their energies by +0.09 eV at +2. DD-RSH-CAM wasn't run in that cell, and its energies at those charges are given the same changes. Any other charge takes the change of the nearest one that was repeated.", "As the Fermi level rises through the gap, the defect's charge goes from +2 to +1, then 0. (+2/+1) is shallow: no deeper state of its electron was found, and a hydrogen-like model with a calculated band mass of 0.26 free-electron masses binds it by roughly 0.071 eV. (+1/0) is shallow: no deeper state of its electron was found, and a hydrogen-like model with a calculated band mass of 0.26 free-electron masses binds it by roughly 0.018 eV. No negative state was found to be stable in the gap.", "Counting from the valence-band top, the study from r²SCAN's energies, in HSE06's gap of 4.6 eV, has (+2/+1) shallow, about 0.071 eV from the conduction-band bottom by a hydrogen-like model; (+1/0) shallow, about 0.018 eV from the conduction-band bottom by a hydrogen-like model.", "In DD-RSH-CAM some of the charge is in a band at a charge of +1, so that state is left out.", "The defect's own relaxation in DD-RSH-CAM gained 0.03 eV at +2.", "These further numbers aren't settled. A state at a charge of +1 isn't counted, since some of the charge is in a band. If it is counted, then by DD-RSH-CAM's own states, at +2 and +1, (+2/+1) lies 0.35 eV inside the conduction band. The energy of so spread an electron depends on the cell. At its one k-point, the perfect crystal's lowest empty level lies 1.25 eV above the conduction-band bottom, and the electron gains up to 0.48 eV by exchange with itself.", "A shallow level's depth isn't the hybrid's own, since the model takes the mass and permittivity that the study in r²SCAN used. In our tests on oxides of Zn, Cd or main-group metals, DD-RSH-CAM's gap was usually wider than the measured one, in nine of them by 0.7 eV on average. So this gap may be too wide, and levels may lie nearer one edge or both than is given."]}, "run_times": ["HSE06 single point, with a search for lower states, in our DFT code (80 atoms): 212 s on 8 vCPUs (AMD EPYC).", "HSE06 relaxation, with a search for lower states, in our DFT code (80 atoms): 111 s on 8 vCPUs (AMD EPYC).", "HSE06 band edges of the host in our DFT code (10 atoms): 11 s on 16 vCPUs (AMD EPYC).", "HSE06 relaxation of the host's own cell in our DFT code (10 atoms): 19 s on 8 vCPUs (AMD EPYC).", "HSE06 relaxation, with a search for lower states, in our DFT code, 2 runs (81 atoms): 19 to 20 s each on one H200.", "DD-RSH-CAM single point, with a search for lower states, in our DFT code (80 atoms): 341 s on 8 vCPUs (AMD EPYC).", "DD-RSH-CAM relaxation, with a search for lower states, in our DFT code (80 atoms): 235 s on 8 vCPUs (AMD EPYC).", "DD-RSH-CAM band edges of the host in our DFT code (10 atoms): 16 s on 16 vCPUs (AMD EPYC).", "DD-RSH-CAM relaxation of the host's own cell in our DFT code (10 atoms): 51 s on 8 vCPUs (AMD EPYC).", "DD-RSH-CAM band edges of the host in our DFT code (10 atoms): 34 s on 8 vCPUs (AMD EPYC).", "DD-RSH-CAM relaxation, with a search for lower states, in our DFT code, 2 runs (81 atoms): 29 s each on one H200.", "HSE06 single point of a reference in our DFT code (2 atoms): 24 s on 8 vCPUs (AMD EPYC).", "r²SCAN single point, with a search for lower states, in our DFT code, 2 runs (80 to 81 atoms): 33 to 91 s each on 8 vCPUs (AMD EPYC, Intel Xeon).", "r²SCAN single point of a reference in our DFT code (2 atoms): 4 s on 8 vCPUs (AMD EPYC)."]}